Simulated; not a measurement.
{"formula": "NaEuGdH6", "space_group": "P3", "property": "relaxed structure and formation energy", "method": {"name": "r²SCAN", "program": "dft", "known_error": "On compounds other than oxides and halides in our tests, it missed measured formation enthalpies by 0.06 eV per atom and volumes by 1.6% on average. Its competing phases and elements may have used any of our builds. Put on one zero, their energies agreed within 0.13 meV per atom in nine of ten, but about one magnetic run in fifty ended in another state."}, "notes": ["A learned potential took the relaxation's first steps, and DFT finished it. No distortion of lower symmetry was looked for, except any that an order of spins or orbitals brings, so the crystal may be unstable against one.", "The hull is built from a list of measured and predicted phases of these elements, in the same method. Most of those were relaxed by a learned potential and then loosely by DFT, which in a few left the potential's cell as it was.", "The formation energy leaves out zero-point energy, which matters with so much hydrogen.", "A label such as H1 counts that element's sites, in the structure's order.", "Our list of phases has no other structure of this formula, so none was compared.", "r²SCAN can make the volume of a compound of divalent Eu 5% too small.", "r²SCAN can choose the wrong magnetic order, or give one to a crystal that really has none."], "caution": "Some of these results are doubtful; see the notes after them.", "values": {"formation_energy_eV_per_atom": -0.598, "energy_above_hull_meV_per_atom": 0, "cohesive_energy_eV_per_atom": 2.96, "band_gap_eV": 0.41, "gap_is_direct": true, "least_direct_gap_eV": 0.41, "density_g_per_cm3": 5.1, "volume_Å3_per_atom": 12.24, "magnetic_order": "ferromagnetic", "kind_of_order_is_decided_in_this_method": false, "net_moment_μB_per_formula_unit": 14.0, "dimensions_of_bonding": 3, "is_polar": true, "nearest_neighbours_Å": {"Gd–H": 2.25, "Na–H": 2.31, "Eu–H": 2.39}, "neighbours": {"Na": "6 H (3 at 2.31 and 3 at 2.41 Å)", "Eu": "9 H (3 at 2.39, 3 at 2.44 and 3 at 2.45 Å), 3 Na at 3.48 Å and 2 Eu at 3.60 Å [EuH₉ tricapped trigonal prism]", "Gd": "9 H (3 at 2.25 and 6 at 2.29 Å) and 2 Gd at 3.60 Å (Gd–Gd–Gd 180°)", "H1": "1 Gd at 2.25 Å, 1 Na at 2.41 Å and 2 Eu at 2.44 and 2.45 Å", "H2": "2 Gd at 2.29 Å, 1 Na at 2.31 Å and 1 Eu at 2.39 Å"}, "shortest_distances_of_other_pairs_Å": {"Na–Na": 3.6, "Na–Gd": 3.65, "Eu–Gd": 3.86}, "lowest_mixture_of_other_formulas": [{"formula": "GdH3", "space_group": "P-3c1", "share_of_atoms": 0.444, "formation_energy_eV_per_atom": -0.674, "structure_is_from": "the Materials Project"}, {"formula": "EuH2", "space_group": "Pnma", "share_of_atoms": 0.333, "formation_energy_eV_per_atom": -0.683, "structure_is_from": "the Materials Project"}, {"formula": "NaH", "space_group": "Fm-3m", "share_of_atoms": 0.222, "formation_energy_eV_per_atom": -0.288, "structure_is_from": "the Materials Project"}], "energy_above_that_mixture_meV_per_atom": -7}, "structure": {"cell": {"a": 5.945, "c": 3.599}, "sites": [["Na", "1a", 0, 0, 0], ["Eu", "1b", "1/3", "2/3", 0.167], ["Gd", "1c", "2/3", "1/3", 0.6551], ["H", "3d", 0.0663, 0.687, 0.6645], ["H", "3d", 0.4183, 0.1042, 0.1548]], "relaxed_in": "r²SCAN", "before_relaxation": {"source": "a calculated one, made by putting other elements into a structure from the Materials Project or the Crystallography Open Database and relaxing it with the learned potential PET-OMat", "space_group": "P3", "cell": {"a": 5.933, "c": 3.647}, "sites": [["Na", "1a", 0, 0, 0], ["Eu", "1b", "1/3", "2/3", 0.2171], ["Gd", "1c", "2/3", "1/3", 0.7056], ["H", "3d", 0.0722, 0.6833, 0.7139], ["H", "3d", 0.4143, 0.106, 0.2052]]}}, "notes_on_the_results": {"notes": ["Through its 6 H, Na shares edges with 3 Eu and 3 Gd, and corners with 3 Eu and 3 Gd. Through its 9 H, Eu shares faces with 2 Eu, edges with 3 Na and 6 Gd, and corners with 3 Na. Through its 9 H, Gd shares faces with 2 Gd, edges with 3 Na and 6 Eu, and corners with 3 Na.", "The formation energy is relative to bcc Na, distorted bcc Eu (antiferromagnetic in r²SCAN), ferromagnetic hcp Gd and H₂ molecules.", "The magnetic order is undecided, since the lowest states are too close to rank with confidence.", "The gap depends on the order: in r²SCAN and on the same k-points, another state, with a net moment of 7.0 μB per formula unit, has a gap that is 0.06 eV wider.", "The band gap is direct, at a point near k = (0.33, 0.33, 0.32). Both edges of the gap belong to the majority spin. The valence bands are as high at L, to within 0.01 eV. r²SCAN puts europium's filled 4f states too high, so the real gap may be much wider than r²SCAN's. Here k is in the reciprocal axes of the conventional cell."]}, "run_times": {"relaxation_and_ground_state": ["r²SCAN single point, 8 runs (spin-polarised): from 12 s (9 atoms, 112 k-points) to 26 s (9 atoms, 384 k-points) on 4 vCPUs (Intel Xeon), summing to 2.6 min.", "r²SCAN single point, 7 runs (spin-polarised): from 7 s (18 atoms, 72 k-points, light settings) to 41 s (36 atoms, 48 k-points, light settings) on 16 vCPUs, summing to 2.0 min.", "r²SCAN relaxation (9 atoms, 200 k-points, spin-polarised, 7 steps): 17 s on 16 vCPUs (Intel Xeon).", "r²SCAN single point with band energies, 2 runs (9 atoms, 384 k-points, spin-polarised): 7 s (bands at 61 k-points) and 25 s (bands at 192 k-points) on 16 vCPUs.", "Together these used 56 vCPU-minutes."]}}